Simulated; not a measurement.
{"subject": "Diffusion of one Pd adatom at a B step (with a triangular microfacet) of Zn(0001)", "series": ["Adatoms at a B step (with a triangular microfacet) of Zn(0001), in which the adatom changes", "Pd adatoms at a B step (with a triangular microfacet) of metals' close-packed faces, in which the substrate's metal changes"], "substrate": "The cell has Zn₁₀₈ and one adatom, in 7.78 × 18.63 Å at 90°, and is 25.9 Å high. It was cut from the hcp crystal (a = 2.594 Å in r²SCAN+rVV10, and r²SCAN+rVV10's c/a of 1.881), with close-packed rows along x, and its lowest 54 atoms are held. The slab is the vicinal (1 0 -1 8) face, whose straight steps have no kinks and lie only four or five rows apart. The clean slab was relaxed in each semilocal method, also from one random shake, which found nothing lower by over 0.02 eV. No other reconstruction was tried, whatever the real face does.", "method": {"r²SCAN+rVV10": "Plane-wave PAW in the DFT code, with a cutoff of 450 eV (the middle of a smooth one), 4 × 2 k-points shifted off Γ, Gaussian smearing of 0.15 eV extrapolated to zero, and a dipole correction. Sites and saddles were run without spin, unless a test of each found a lower magnetic state. Each site and saddle is converged to 0.03 eV/Å on DFT's own forces, and each saddle's DFT curvature along its path is negative or nearly zero, unless a doubt says otherwise. Forces had an SCF tolerance of 1e-6 eV an atom, which is looser than the default. Each energy had the default, and the program's search for lower electronic states.", "PBEsol": "Converged in the same way at its own lattice constant (+0.1%), with a cutoff of 420 eV. r²SCAN+rVV10's points didn't give its barriers, so it had a search of its own, from those paths.", "RPBE": "Converged in the same way at its own lattice constant (+3.2%), with a cutoff of 420 eV. r²SCAN+rVV10's points didn't give its barriers, so it had a search of its own, from those paths.", "search": "The learned potential PET-MAD-S v1.6.0 and then PET-OMAD-S v1.0.0, corrected to this case's 47 r²SCAN+rVV10 points, proposed the structures. From 18 unlike places it found 5 sites and traced 11 paths between sites, and 3 exchanges with one surface atom, of which DFT followed the lowest if it came within about 0.6 eV of the hops. Every energy here is DFT's, but which sites a saddle joins, and the stability of each point in other directions, rest on that corrected potential.", "left_out": "The energies have no zero-point or thermal part, and no spin–orbit coupling. The cell is neutral, and the surface has no defects but those named."}, "known_errors": ["Against 5 measured barriers along steps, r²SCAN+rVV10's median error is 35% (0.27 eV), and against 10 measured Ehrlich–Schwoebel barriers it is 0.15 eV (120% of their mean size), with 0.68 eV the worst. PBEsol's are 39% and 136%, and RPBE's 30% and 98%. Always guessing the median measured value would err by 18% and 0.05 eV (44%), so both miss our marks. It was noticed afterwards that one measured descent probably counts from a trap at the step's brink. Counted so, r²SCAN+rVV10's median error falls to 0.10 eV (85%), which still misses. Real steps have kinks, at which descent can be easier. On flat faces, mostly of metals, r²SCAN+rVV10's barriers have a median error of 26% against 87 measurements, which misses our mark of 20%.", "Against 26 measured adsorption energies of metal atoms, nearly all on metals, r²SCAN+rVV10's median error is 26% (0.53 eV; always guessing the measured median gives 15%), and it binds too strongly in 21. That misses our mark of 10%.", "A harder search from other starts, begun on another potential, was made for 7 random cases of this sort (1 slower one had not ended, and may do worse). It changed none of 27 barriers by over 0.03 eV, and 1 more had a value in only one of the searches. Rearranged structures are only met by chance, and it met one over 0.1 eV below the usual search's lowest in none of those cases.", "In 4 random cases at steps, one more layer with a finer k-mesh and more vacuum changed barriers by a mean of 0.02 eV (4% of their mean size) and at most 0.05 eV, and adsorption energies by a mean of 0.01 eV (1% or less of their mean size) and at most 0.01 eV. It changed one case's Ehrlich–Schwoebel barriers by more, from +0.09 to -0.06 eV by a hop, and from -0.07 to -0.16 by exchange. Wider terraces weren't tried. "], "meanings": "An adsorption energy is from the clean slab and the free atom, and is negative where the atom binds. The terrace's hop runs along the step, between the first and second rows behind the edge's own. A barrier for descending counts from the lowest site at the brink, or from the terrace's if the brink has none. An Ehrlich–Schwoebel barrier is the descent's saddle less that of the terrace's hop. In an exchange the adatom takes the place of an atom of the edge, and pushes it out to the step's foot. Exchange on the terrace and along the foot isn't covered, though on some (100) faces it is the terrace's easier move. Here the descents count from the brink in r²SCAN+rVV10 and PBEsol, but from the terrace in RPBE, so those barriers aren't like for like.", "doubts": ["Some of these results are doubtful; see the notes after them."], "energies_eV": {"barrier for hopping along the step's foot": {"r²SCAN+rVV10": 0.14, "PBEsol": 0.176}, "barrier for descending by a hop": {"r²SCAN+rVV10": 0.419, "PBEsol": 0.472, "RPBE": 0.736}, "barrier for descending by exchange": {"r²SCAN+rVV10": 0.006, "PBEsol": 0.005}, "adsorption energy at the step's foot": {"r²SCAN+rVV10": -4.546, "PBEsol": -4.584, "RPBE": -3.468}, "adsorption energy in the rearranged structure": {"r²SCAN+rVV10": -4.899}}, "not_found": ["The barrier for hopping on the terrace isn't given in r²SCAN+rVV10, as r²SCAN+rVV10's lowest route has its top at the brink, between the edge's row and the first one behind it. That route's top lies 0.27 eV above the site.", "The barrier for hopping on the terrace isn't given in PBEsol, as PBEsol's lowest route runs below the site from which it starts, by 0.16 eV on the corrected potential, so the atom may be trapped on the way. That route's top lies 0.22 eV above the site.", "The barrier for hopping on the terrace isn't given in RPBE, as RPBE's lowest route has its top at the brink, between the edge's row and the first one behind it. That route's top lies 0.28 eV above the site.", "RPBE has no barrier for hopping along the step's foot, as it didn't converge on a saddle at the top of the path.", "Nor is any Ehrlich–Schwoebel barrier given in r²SCAN+rVV10, PBEsol and RPBE, as those count from the terrace's saddle.", "The barrier for descending by exchange isn't given in RPBE, as its route's top is only a move on the terrace."], "agreement_between_methods": ["The barrier for hopping along the step's foot spans 0.036 eV among these 2 methods, or 23% of their mean size.", "The adsorption energy at the step's foot spans 1.116 eV among these 3 methods, or 27% of their mean size.", "Of descent by a hop and descent by exchange, descent by exchange is lower in r²SCAN+rVV10 and PBEsol.", "They agree on the sign of each energy that more than one of them gives."], "rates_per_second": {"about": "At 25, 100, 250 and 400 °C, for crossing one copy of that saddle from the site that its barrier counts from, by transition-state theory with no tunnelling or recrossing. Every method takes r²SCAN+rVV10's prefactors, which treat the adatom alone, on a held slab, as a quantum harmonic oscillator. The prefactors haven't been checked against measurements, and an error of 0.1 eV in a barrier changes a rate 49-fold at 25 °C and 5.6-fold at 400 °C.", "hopping along the step's foot": {"prefactor": "1.7e12, 1.7e12, 1.7e12, 1.7e12 (assumed to be that for descending by a hop, so these rates may be tenfold off or more)", "note": "The barrier is under 3 kT from 400 °C in r²SCAN+rVV10. The motion is then no longer by separate hops, and the rate is only a scale.", "r²SCAN+rVV10": "7.5e9, 2.2e10, 7.8e10, 1.6e11", "PBEsol": "1.8e9, 7.3e9, 3.5e10, 8.4e10", "fastest_over_slowest": "4.1, 3.1, 2.2, 1.9"}, "descending by a hop": {"prefactor": "1.7e12, 1.7e12, 1.7e12, 1.7e12 (from vibrations of 1.9, 3.1 and 5.0 THz at the site, and 3.4 and 4.9 THz across the saddle)", "r²SCAN+rVV10": "1.4e5, 3.8e6, 1.6e8, 1.3e9", "PBEsol": "1.8e4, 7.3e5, 4.9e7, 5.1e8", "RPBE": "6.3e-1, 2.0e2, 1.4e5, 5.4e6", "fastest_over_slowest": "2.3e5, 1.9e4, 1.1e3, 2.4e2"}, "descending by exchange": {"prefactor": "1.7e12, 1.7e12, 1.7e12, 1.7e12 (assumed to be that for descending by a hop, so these rates may be tenfold off or more)", "note": "The barrier is under 3 kT from 25 °C in r²SCAN+rVV10 and PBEsol. The motion is then no longer by separate hops, and the rate is only a scale.", "r²SCAN+rVV10": "1.4e12, 1.4e12, 1.5e12, 1.6e12", "PBEsol": "1.4e12, 1.5e12, 1.6e12, 1.6e12", "fastest_over_slowest": "1, 1, 1, 1"}}, "sites_and_saddles_in_r²SCAN+rVV10": {"terrace site": {"nearest_neighbours_A": "1 Zn at 2.35, 1 Zn at 2.58, 1 Zn at 2.59, 1 Zn at 2.60, 1 Zn at 2.65, 1 Zn at 2.68, 1 Zn at 2.71", "distance_beyond_the_edge's_row_A": -2.49, "height_over_the_edge's_row_A": 1.5, "most_displaced_atom_of_the_slab": "Zn, by 1.09 Å, with its neighbours 1 Pd at 2.35, 1 Zn at 2.37, 1 Zn at 2.41, 1 Zn at 2.63 Å", "adatom's_Bader_charge_e": -0.55, "adatom's_Hirshfeld_moment_muB": 0.0, "change_in_the_work_function_eV": -0.08, "atoms_around_the_adatom_A": "Pd 0.00 0.00 0.00; Zn -0.66 0.70 -2.14; Zn 1.21 2.26 -0.31; Zn 1.24 -1.73 -1.48; Zn 2.56 0.10 -0.39; Zn -1.34 -1.81 -1.40; Zn -2.65 0.12 -0.40; Zn -1.37 2.34 -0.18; Zn 1.23 2.04 -3.38; Zn 0.05 -0.30 -4.16"}, "saddle on the terrace, whose barrier isn't given": {"energy_over_the_terrace_site_eV": 0.265, "nearest_neighbours_A": "1 Zn at 2.32, 2 Zn at 2.51, 1 Zn at 2.78", "distance_beyond_the_edge's_row_A": -1.63, "height_over_the_edge's_row_A": 1.65, "most_displaced_atom_of_the_slab": "Zn, by 0.69 Å", "adatom's_Bader_charge_e": -0.43, "adatom's_Hirshfeld_moment_muB": 0.0, "change_in_the_work_function_eV": -0.12, "adatom's_rough_share_of_the_motion_along_the_path": 0.38, "atoms_around_the_adatom_A": "Pd 0.00 0.00 0.00; Zn -0.01 -0.24 -2.31; Zn 1.32 1.93 -0.91; Zn -1.33 1.93 -0.91; Zn 2.52 -0.36 -1.12; Zn -2.53 -0.36 -1.13; Zn 1.30 -2.42 -2.03; Zn -1.30 -2.42 -2.03"}, "site at the brink": {"energy_over_the_terrace_site_eV": 0.332, "nearest_neighbours_A": "2 Zn at 2.40, 1 Zn at 2.58, 1 Zn at 2.68", "distance_beyond_the_edge's_row_A": -2.02, "height_over_the_edge's_row_A": 1.75, "most_displaced_atom_of_the_slab": "Zn, by 0.33 Å", "adatom's_Bader_charge_e": -0.37, "adatom's_Hirshfeld_moment_muB": 0.0, "change_in_the_work_function_eV": -0.13, "atoms_around_the_adatom_A": "Pd 0.00 0.00 0.00; Zn 1.42 0.28 -1.91; Zn -1.44 0.28 -1.90; Zn -0.01 2.37 -1.00; Zn -0.01 -1.93 -1.86; Zn 2.61 2.43 -1.09; Zn -2.63 2.43 -1.09; Zn 2.60 -1.94 -2.17; Zn -2.61 -1.94 -2.17; Zn -0.01 1.63 -3.79"}, "saddle of the descent by a hop": {"energy_over_the_terrace_site_eV": 0.751, "nearest_neighbours_A": "2 Zn at 2.36", "distance_beyond_the_edge's_row_A": 0.99, "height_over_the_edge's_row_A": 1.57, "most_displaced_atom_of_the_slab": "Zn, by 0.14 Å", "adatom's_Bader_charge_e": -0.32, "adatom's_Hirshfeld_moment_muB": 0.0, "change_in_the_work_function_eV": -0.11, "adatom's_rough_share_of_the_motion_along_the_path": 0.89, "atoms_around_the_adatom_A": "Pd 0.00 0.00 0.00; Zn -1.39 -0.48 -1.85; Zn 1.42 -0.48 -1.83; Zn 0.01 -2.69 -2.16; Zn 0.01 0.84 -3.74; Zn -3.88 -0.52 -1.88; Zn -2.59 -2.73 -2.26"}, "saddle of the descent by exchange": {"energy_over_the_terrace_site_eV": 0.339, "nearest_neighbours_A": "1 Zn at 2.37, 1 Zn at 2.43, 1 Zn at 2.51, 1 Zn at 2.83", "distance_beyond_the_edge's_row_A": -1.83, "height_over_the_edge's_row_A": 1.71, "most_displaced_atom_of_the_slab": "Zn, by 0.46 Å", "adatom's_Bader_charge_e": -0.37, "adatom's_Hirshfeld_moment_muB": 0.0, "change_in_the_work_function_eV": -0.12, "adatom's_rough_share_of_the_motion_along_the_path": 0.59, "atoms_around_the_adatom_A": "Pd 0.00 0.00 0.00; Zn 1.14 0.07 -2.07; Zn -1.70 0.06 -1.73; Zn -0.33 2.27 -1.03; Zn -0.28 -2.10 -1.87; Zn 2.28 2.19 -1.08; Zn 2.33 -2.15 -2.18; Zn -2.95 2.24 -1.13; Zn 3.60 0.04 -1.66; Zn -0.30 1.44 -3.81"}, "site at the step's foot": {"nearest_neighbours_A": "1 Zn at 2.46, 1 Zn at 2.48, 1 Zn at 2.51, 1 Zn at 2.56, 1 Zn at 2.58, 1 Zn at 2.74", "distance_beyond_the_edge's_row_A": 1.99, "height_over_the_edge's_row_A": -0.44, "most_displaced_atom_of_the_slab": "Zn, by 0.41 Å", "adatom's_Bader_charge_e": -0.51, "adatom's_Hirshfeld_moment_muB": 0.0, "change_in_the_work_function_eV": 0.01, "atoms_around_the_adatom_A": "Pd 0.00 0.00 0.00; Zn 0.39 -0.68 -2.33; Zn -1.03 -2.24 0.20; Zn -1.00 1.62 -1.63; Zn 1.57 -2.02 0.01; Zn 1.66 1.47 -1.32; Zn -2.18 -0.65 -1.53; Zn 2.99 -0.68 -1.85; Zn 0.34 3.61 -0.85; Zn -0.97 -2.84 -2.66; Zn -3.56 1.53 -1.50; Zn -3.62 -2.12 0.00"}, "saddle along the step's foot": {"energy_over_the_terrace_site_eV": -0.669, "nearest_neighbours_A": "2 Zn at 2.44, 1 Zn at 2.49, 1 Zn at 2.55, 1 Zn at 2.73, 1 Zn at 2.74", "distance_beyond_the_edge's_row_A": 2.1, "height_over_the_edge's_row_A": -0.52, "most_displaced_atom_of_the_slab": "Zn, by 1.01 Å, with its neighbours 1 Pd at 2.49, 1 Zn at 2.55, 1 Zn at 2.56, 1 Zn at 2.59, 1 Zn at 2.62, 1 Zn at 2.74 Å", "adatom's_Bader_charge_e": -0.53, "adatom's_Hirshfeld_moment_muB": 0.0, "change_in_the_work_function_eV": -0.03, "adatom's_rough_share_of_the_motion_along_the_path": 0.08, "atoms_around_the_adatom_A": "Pd 0.00 0.00 0.00; Zn 0.56 1.46 -1.87; Zn 0.61 -2.36 0.19; Zn -2.27 0.86 -0.55; Zn -0.88 -0.77 -2.26; Zn -1.97 -1.90 -0.01; Zn 1.71 -0.88 -1.95; Zn -0.86 3.07 -0.57; Zn 2.99 1.03 -0.95; Zn 1.78 3.26 -0.63; Zn 3.17 -2.06 -0.05; Zn 0.46 -3.02 -2.64; Zn -3.46 -0.83 -2.11"}, "rearranged structure": {"energy_over_the_terrace_site_eV": -1.162, "nearest_neighbours_A": "1 Zn at 2.44, 1 Zn at 2.48, 2 Zn at 2.60, 1 Zn at 2.61, 1 Zn at 2.62, 1 Zn at 2.64, 1 Zn at 2.65", "distance_beyond_the_edge's_row_A": 2.25, "height_over_the_edge's_row_A": -0.53, "most_displaced_atom_of_the_slab": "Zn, by 1.86 Å, with its neighbours 1 Zn at 2.49, 1 Zn at 2.50, 1 Zn at 2.52, 1 Pd at 2.60, 1 Zn at 2.60, 1 Zn at 2.68, 1 Zn at 2.70 Å", "adatom's_Bader_charge_e": -0.64, "adatom's_Hirshfeld_moment_muB": 0.0, "change_in_the_work_function_eV": -0.01, "atoms_around_the_adatom_A": "Pd 0.00 0.00 0.00; Zn -0.01 1.42 -1.99; Zn -0.02 -2.48 0.07; Zn -2.59 0.10 0.04; Zn 2.59 0.10 0.05; Zn 1.31 2.26 0.16; Zn -1.31 2.26 0.16; Zn 1.31 -0.95 -2.09; Zn -1.32 -0.95 -2.09; Zn 2.56 -2.40 0.01; Zn -2.59 -2.40 0.01; Zn -0.01 -3.17 -2.67"}}, "clean_surface": {"work_function_eV": {"r²SCAN+rVV10": 4.28, "PBEsol": 4.26, "RPBE": 3.95}}, "free_atom": {"moment_muB": {"r²SCAN+rVV10": 0.0, "PBEsol": 0.0, "RPBE": 0.0}}, "notes_on_the_results": {"doubts": ["The search in RPBE ended with a site or path that DFT hadn't converged and that might change a barrier.", "RPBE converged on a lower minimum than the one given, which the search's last paths don't include, so it may have missed a lower site.", "The search met a structure in which the atom has gone beneath the surface, or displaced or reacted with its atoms, and which is 0.35 eV lower in r²SCAN+rVV10, 0.36 eV lower in PBEsol and 0.15 eV lower in RPBE. So any barriers are those of a metastable adatom, and the barrier to that structure, which wasn't calculated, may be lower.", "At the rearranged structure an atom far from the adatom has moved by 1.3 Å, so its energy probably depends on the cell's size."]}, "run_times": ["r²SCAN+rVV10 relaxation of a bulk metal in the DFT code (2 atoms): 10 s on 8 vCPUs (AMD EPYC).", "r²SCAN+rVV10 relaxation of a clean slab (108 atoms): 412 s on 16 vCPUs (AMD EPYC).", "search for sites and paths on the learned potential PET-MAD-S v1.6.0 (109 atoms): 783 s on 8 vCPUs (AMD EPYC).", "r²SCAN+rVV10 single points that steer the search in the DFT code, 9 runs (109 atoms): 13 to 26 s each on one H100.", "search for sites and paths on the learned potential PET-OMAD-S v1.0.0, corrected to the DFT points so far, 12 runs (109 atoms): 392 to 1,330 s each on 8 vCPUs (AMD EPYC, Intel Xeon).", "r²SCAN+rVV10 points that settle a minimum, and its search for lower states, in the DFT code, 5 runs (109 atoms): 31 to 57 s each on one H100.", "r²SCAN+rVV10 points that settle a saddle, and its search for lower states, in the DFT code, 6 runs (109 atoms): 39 to 54 s each on one H100.", "r²SCAN+rVV10 single point of a clean slab, with the search for lower states, in the DFT code (108 atoms): 334 s on 16 vCPUs (AMD EPYC).", "r²SCAN+rVV10 states of a free atom in the DFT code (1 atoms): 108 s on 8 vCPUs (AMD EPYC).", "r²SCAN+rVV10 single points for the adatom's vibrations in the DFT code, 2 runs (109 atoms): 25 to 32 s each on one H100.", "PBEsol relaxation of a bulk metal in the DFT code (2 atoms): 8 s on 8 vCPUs (AMD EPYC).", "PBEsol relaxation of a clean slab, 2 runs (108 atoms): 30 to 215 s each on 16 vCPUs (AMD EPYC).", "PBEsol single point of a clean slab, with the search for lower states, in the DFT code (108 atoms): 244 s on 16 vCPUs (AMD EPYC).", "PBEsol states of a free atom in the DFT code (1 atoms): 14 s on 8 vCPUs (AMD EPYC).", "PBEsol points that settle a minimum, and its search for lower states, in the DFT code, 5 runs (109 atoms): 24 to 60 s each on one H100.", "PBEsol points that settle a saddle, and its search for lower states, in the DFT code, 6 runs (109 atoms): 28 to 34 s each on one H100.", "PBEsol single points that steer the search in the DFT code, 3 runs (109 atoms): 10 to 34 s each on one H100.", "RPBE relaxation of a bulk metal in the DFT code (2 atoms): 8 s on 8 vCPUs (AMD EPYC).", "RPBE relaxation of a clean slab, 2 runs (108 atoms): 67 to 287 s each on 16 vCPUs (AMD EPYC).", "RPBE single point of a clean slab, with the search for lower states, in the DFT code (108 atoms): 259 s on 16 vCPUs (AMD EPYC).", "RPBE states of a free atom in the DFT code (1 atoms): 18 s on 8 vCPUs (AMD EPYC).", "RPBE points that settle a minimum, and its search for lower states, in the DFT code, 6 runs (109 atoms): 32 to 58 s each on one H100.", "RPBE points that settle a saddle, and its search for lower states, in the DFT code, 11 runs (109 atoms): 29 to 126 s each on one H100.", "search for sites and paths on the learned potential PET-OMat-S v1.0.0, corrected to the DFT points so far, 5 runs (109 atoms): 347 to 1,169 s each on 8 vCPUs (AMD EPYC, Intel Xeon).", "RPBE single points that steer the search in the DFT code, 3 runs (109 atoms): 12 to 26 s each on one H100."]}